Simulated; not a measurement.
{"formula": "CsKSn2Bi2", "space_group": "P3m1", "property": "Bader charges", "method": {"name": "r²SCAN+rVV10, with Bader's analysis of the density", "program": "our DFT code", "known_error": "In our tests on over 100 crystals, our DFT code's and VASP's mean charges of an element differed by 0.01 e in the median, and by about 0.3 e at most, in perchlorates, where our DFT code's match a calculation with all the electrons."}, "notes": ["A Bader charge is not an oxidation state: in a salt it's usually smaller, and in an alloy it also counts how the atoms share the space.", "Our own script averages the atoms' charges, and gives any maximum of the density on a bond between two like atoms of a non-metal or metalloid to those atoms.", "The values leave out spin–orbit coupling.", "The remaining notes are on the crystal's structure and ground state.", "The ground state's two gaps alone don't show whether spin–orbit coupling has inverted the bands.", "Without spin–orbit coupling, the gap in r²SCAN+rVV10 of a compound of Pb, Bi or Po can be far wider than the real one, as it is in PbTe and Bi₂Te₃."], "structure": {"cell": {"a": 4.535, "c": 13.541}, "sites": [["Cs", "1a", 0, 0, 0], ["K", "1b", "1/3", "2/3", 0.4995], ["Sn", "1c", "2/3", "1/3", 0.3143], ["Sn", "1c", "2/3", "1/3", 0.7878], ["Bi", "1a", 0, 0, 0.6805], ["Bi", "1b", "1/3", "2/3", 0.2071]], "relaxed_in": "r²SCAN+rVV10", "starting_structure": "a calculated one from the Open Quantum Materials Database"}, "values": {"mean_charges_e": {"Cs": 0.68, "K": 0.75, "Sn": -0.11, "Bi": -0.6}, "mean_basin_volumes_Å3": {"Cs": 41.8, "K": 24.0, "Sn": 41.5, "Bi": 46.2}}, "ground_state": {"method": "r²SCAN+rVV10", "program": "our DFT code", "energy_above_hull_meV_per_atom": 7, "magnetic_order": "none"}, "run_times": {"this_property": ["Our DFT code, r²SCAN+rVV10 single point with Bader charges (6 atoms, 192 k-points): 42 s on 4 vCPUs (Intel Xeon)."]}}